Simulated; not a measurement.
{"formula": "LaBiCu2O2Se2", "space_group": "P4mm", "property": "spin–orbit splittings at the band edges", "method": {"name": "r²SCAN with spin–orbit coupling", "program": "dft", "known_error": "In our tests on 11 semiconductors with no atom heavier than tellurium, r²SCAN's split-off energies were typically 5% under the measured ones (in Carrier and Wei, arXiv:cond-mat/0403409), while its gaps are usually too narrow, and its spin splittings have had only one test against measurement (Sakano et al., arXiv:1205.3005)."}, "notes": ["The bands, and so the gap, were made self-consistent with spin–orbit coupling, with no atom moved.", "Coordinates of k are in the reciprocal axes of the conventional cell.", "The remaining notes are on the crystal's structure and ground state.", "r²SCAN binds monovalent Cu in oxides too weakly against divalent Cu and the metal, by about 0.1 eV for each Cu atom in our test against measurement. So it makes Cu₂O unstable against CuO and Cu, though the real one is stable.", "The ground state's two gaps alone don't show whether spin–orbit coupling has inverted the bands.", "r²SCAN puts Cu's and Ag's filled d levels too high, so such a compound's gap is typically 0.6 to 1.1 eV too narrow, and can close.", "With spin–orbit coupling a gap in r²SCAN is usually too narrow, unless the bands are inverted, so it needn't be nearer the real one than the gap without."], "caution": "Some of these results are doubtful; see the notes after them.", "structure": {"cell": {"a": 3.994, "c": 8.902}, "sites": [["La", "1a", 0, 0, 0], ["Bi", "1b", 0.5, 0.5, 0.2795], ["Cu", "2c", 0.5, 0, 0.6483], ["O", "2c", 0.5, 0, 0.1498], ["Se", "1a", 0, 0, 0.4843], ["Se", "1b", 0.5, 0.5, 0.8223]], "relaxed_in": "r²SCAN", "starting_structure": "a calculated one from the Open Quantum Materials Database"}, "values": {"r²SCAN_gap_without_the_coupling_eV": 0.44, "r²SCAN_gap_with_the_coupling_eV": 0.22, "valence_top_at": "Γ", "conduction_bottom_at": "near k = (0.01, 0.01, 0.5)", "valence_spin_splitting_meV": 0, "valence_spin_splitting_coefficient_α_eV_Å": "under 0.05", "conduction_spin_splitting_meV": 41, "conduction_spin_splitting_coefficient_α_eV_Å": 0.94}, "ground_state": {"method": "r²SCAN", "program": "dft", "energy_above_hull_meV_per_atom": 8, "magnetic_order": "none"}, "notes_on_the_results": {"notes": ["In so narrow a gap the coupling may have inverted the bands, which this calculation doesn't check.", "r²SCAN's gap with the coupling, 0.22 eV, is well under HSE06's with spin–orbit coupling, 0.69, which can make the spin splittings many times too large.", "Without the coupling, neither edge is a threefold level that lies clear of the other bands, so no split-off energy is given.", "Spins at the valence edge: the band's two branches lie within 1 meV of each other. Near Γ they have no splitting that is linear in k, or one with a coefficient under 0.05 eV Å. The fit gives about 0.010, which is too small to be resolved here.", "Spins at the conduction edge: the band's two branches lie 41 meV apart. The edge lies 0.023 Å⁻¹ from Z, where time reversal makes them meet, and 8.0 meV lower than the band there. Near Z they part by 2αk, with a linear coefficient α of 0.94 eV Å across [0 0 1] and next to nothing along it. The spins circle round the point at right angles to k, in Rashba's pattern. Their component along any one axis makes up at most 50% of their squared length, with each direction of k weighted by its splitting squared. Rashba's pattern makes up 100% of the spins' squared length, with the same weights."]}, "run_times": {"this_property": ["r²SCAN+SOC single point with band energies (8 atoms, 100 k-points, with a search for the band edges over many further k-points): 23 s on 16 vCPUs (AMD EPYC)."]}}